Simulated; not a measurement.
{"formula": "ZrS3", "space_group": "P2_1/m", "property": "the optical frequencies, with the atoms that move in each", "method": {"name": "lattice dynamics at Γ, starting from the crystal as relaxed in SCAN", "program": "VASP 6.6.1", "run_in": "SCAN", "as_run": ["VASP calculated the vibrations at Γ from displacements in SCAN, for the relaxed crystal."], "in_general": "The harmonic frequencies at the zone centre of the primitive cell are calculated in the ground state's own method and magnetic order, for a metal or an insulator. They leave out the longitudinal shift, anharmonicity and the rest of the zone, so they can't show that a crystal is stable. Against 15 or more crystals' measurements, r²SCAN's and HSE06's highest frequency was typically 2 or 3% off, more if soft. Our DFT code gives the force constants, or VASP the forces on displaced atoms, from which our own scripts take them. The scripts impose the crystal's symmetry and the acoustic sum rule, and find the modes."}, "notes": ["VASP calculated the vibrations at Γ from displacements in SCAN, for the relaxed crystal."], "values": {"lowest_optical_vibration_at_Γ_in_cm⁻¹": 79, "highest_vibration_at_Γ_without_the_longitudinal_shift_in_cm⁻¹": 532}, "structure": {"cell": {"a": 5.18, "b": 3.651, "c": 9.237, "beta": 97.69}, "sites": [["Zr", "2e", 0.2135, 0.25, 0.3486], ["S", "2e", 0.0274, 0.25, 0.8227], ["S", "2e", 0.6277, 0.25, 0.8229], ["S", "2e", 0.7374, 0.25, 0.4474]], "relaxed_in": "SCAN", "starting_structure": "a calculated one from the Materials Project"}, "notes_on_the_results": {"notes": ["Optical vibrations at Γ in cm⁻¹, each with the element that has the largest share of its kinetic energy: 79 (74% S), 93 (54% Zr), 97 (90% S), 116 (56% S), 135 (100% S), 140 (100% S), 142 (51% S), 215 (98% S), 229 (99% S), 232 (65% S), 232 (88% S), 239 (51% S), 271 (76% S), 274 (77% S), 279 (73% S), 290 (59% S), 312 (93% S), 313 (78% S), 347 (72% S), 528 (99% S), 532 (99% S). In a polar crystal these are the transverse frequencies.", "Each element's frequency in cm⁻¹, if one of its atoms moved in every primitive cell, all in step, with the other atoms held, as a root mean square over sites and directions: Zr 198 and S 270. That leaves out the forces between an atom and its own copies, the nearest 3.7 Å away, so an atom that moved alone could be far faster. The root mean square of all the frequencies at Γ, with the three acoustic ones as zero, is 254 cm⁻¹."]}, "run_times": {"this_calculation": ["VASP, SCAN forces in one displaced cell for Γ phonons, 16 runs (8 atoms, 96 k-points): 65 s to 2.4 min each on 16 vCPUs, summing to 24 min."]}}